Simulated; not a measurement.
{"film": "amorphous SiBCN with 8% H", "gas": "CH₃OH", "bond": "B–N", "reaction": "B–N + CH₃OH → B–OCH₃ + H–N", "method": "Plane-wave PAW DFT in VASP 6.6.1, at Γ, in fixed periodic cells with one molecule and no spin. The learned potential PET-MAD, with D3(BJ), proposed paths from each bond's roomiest sides, chose the bonds that DFT repeats, and chose the optimiser's steps. r²SCAN+rVV10 converged every minimum and saddle on its own forces at 400 eV, and relaxed down both sides of each saddle. Vibrations, and the energies that an outcome or a doubt quotes, are also at those settings. The other energies are single points at those structures, at 600 eV and with harder PAW datasets for most non-metals, in r²SCAN+rVV10, r²SCAN, rev-vdW-DF2 and PBE0-D3(BJ), of which the last three may prefer other structures. The top and the products were also tried as a triplet and with opposed spins, in r²SCAN+rVV10.", "cells": "The film is modelled by 5 periodic cells, with no surface, which were chosen from 12 for a low energy and a wide gap. Each was built from chosen groups, with no dangling bond, by Wooten, Winer and Weaire's bond switching on our own rough springs, at a chosen 2.3 g/cm³, so its chemistry is assumed, and a deposited film has more defects. The learned potential PET-MAD-S 1.6 then relaxed each, with or without a brief anneal, and kept whichever of 20 or more local disturbances lowered it, and r²SCAN+rVV10 relaxed it to zero stress. Relaxing them broke a few bonds in four of the five, so their gaps and their easiest reactions may be those of defects. This record uses 3 of them, with their atoms relaxed again in VASP.", "atoms_in_a_cell": {"Si": 28, "B": 24, "N": 54, "C": 8, "H": 10}, "check_against_measurements": "These reactions missed our check against the literature, which is thin, and covers only H₂O and H₂ at Si–O, Ge–O, Si–Si and Si–N. With zero-point energies, r²SCAN+rVV10's lowest energies of reaction were 0.5 to 1.6 eV under four measured enthalpies, in silica, a sodium silicate and amorphous silicon, with one sign right. That mean error of 1.1 eV, or 530% of their size, misses both our first mark of 35% and the looser 0.3 eV that replaced it. Looking afterwards, we found each measured value between our lowest and typical ones, so these quickly made cells' most strained bonds are probably weaker than those that such measurements see. Only two of three measured orders were right, as H₂ came out harder to free from silicon than from its nitride. Two barriers met their mark of 25% on average, which says little: H₂'s release from silicon was 36% too high, and SiO₂'s typical barrier for H₂O matched a value that a model only extrapolates from the growth of cracks.", "known_errors": "In 14 such reactions of small molecules, all four functionals put the top too low against CCSD(T), by 0.16 to 0.23 eV on average (12 to 18%). So their agreement doesn't bound the error, and a rate may be 10³ to 10⁴ times too high at 25 °C, though tunnelling would raise the true one. Their energies of reaction were 0.03 to 0.05 eV off (4 to 8%). At 26 bonds in films, none of them a sulphide or selenide, our second DFT code agreed in r²SCAN+rVV10 to about 0.01 eV (1 to 2%). So did a 2×2×2 mesh, but for In₂O₃ and silicon's Si–Si, where it was 0.05 to 0.08 eV higher (3 to 13%). The search can miss the molecule's lowest pose near a bond, which leaves a barrier too low. The rest is by the learned potential. In a cell twice as wide, tops moved by 0.05 eV on average (3%) and products by 0.08 eV (13%), mostly down. The choice of random bonds leaves a typical value unsure by about 0.2 eV (11% of a top, and 27% of an energy of reaction), and a lowest value depends on these cells' few most strained bonds. In eight cases of silicon's compounds with no metal, a search with twice the effort moved no lowest or median top or energy of reaction by over 0.07 eV (7% of their mean size).", "definitions": "The molecule H–Y splits across one of the film's bonds M–X, to give M–Y and X–H. Here M is B, X is N, and Y is the molecule's O. Energies over the free gas include the strain of making room in a cell of fixed volume, which a surface would spare, and which can outweigh the bonds' own energies in a dense film or for a large molecule. The molecule reacts alone, inside the film. A second molecule, a surface, a charge or a radical can lower the barrier greatly. Other reactions, as where H goes to an atom that isn't bonded to M, weren't searched, and may be easier or end lower. These products too may lie lower once they have moved further apart. The top is the path's highest saddle, and the barrier counts from the lowest minimum found before it, which is usually the intact molecule near the bond or bound to M. Its way through the film to that minimum isn't included, and may be the slower step. The potential also proposed other forms of the molecule and of the products near the path's two ends, and the ways between those and the path weren't followed. The energy of reaction is that of the products' lowest form found. Where the film relaxed lower once the gas was taken away, energies count from that. Rates are for one bond, by harmonic transition-state theory, with no tunnelling or back reaction. Only the molecule, M, X and X's own H vibrate, none more softly than 60 cm⁻¹. A prefactor goes with the barrier as given, and so holds the zero-point term. The rate at 1 bar is the rate once there times the chance that a molecule is there, in equilibrium with an ideal gas, and free energies have each gas at 1 bar. The film needn't last at these temperatures.", "search": "The cells have 175 such bonds. The potential searched 24 at random, and 24 more whose tops or products were their cell's lowest in a quicker look at the rest. At the random ones it found a saddle at 14, other bonds reacting too or instead at 5, no path at 3, products that didn't last at 1 and the molecule splitting at another bond first at 1. Those counts aren't DFT's. At each bond with a barrier the potential then tried eight more poses of the intact molecule, and any in which the film had moved far or settled was passed over. DFT relaxed the lowest if it looked likely to add at least 0.08 eV and a tenth to the barrier, beyond any lasting change of the film at the path's start. ", "summary_eV": {"the lowest top over the free gas": {"r²SCAN+rVV10": -0.73, "r²SCAN": -0.24, "rev-vdW-DF2": -0.75, "PBE0-D3(BJ)": -0.77, "note": "Of the 6 bonds studied, the molecule splits at another bond first at 1. M and X stay bonded."}, "the barrier at the bond with the lowest top": {"r²SCAN+rVV10": 0.06, "r²SCAN": 0.06, "rev-vdW-DF2": -0.01, "PBE0-D3(BJ)": 0.01, "note": "Of the 6 bonds studied, the molecule splits at another bond first at 1. M and X stay bonded."}, "the lowest energy of reaction": {"r²SCAN+rVV10": -2.59, "r²SCAN": -2.12, "rev-vdW-DF2": -2.42, "PBE0-D3(BJ)": -2.61, "note": "M and X stay bonded."}, "a typical top over the free gas": {"r²SCAN+rVV10": 1.35, "r²SCAN": 1.82, "rev-vdW-DF2": 1.4, "PBE0-D3(BJ)": 1.32, "note": "It's over 3 bonds. The potential found a path of this reaction's own at only 14 of 24 random bonds. M and X stay bonded at 3 of them."}, "a typical barrier": {"r²SCAN+rVV10": 2.27, "r²SCAN": 2.31, "rev-vdW-DF2": 2.21, "PBE0-D3(BJ)": 2.16, "note": "It's over 3 bonds. The potential found a path of this reaction's own at only 14 of 24 random bonds. M and X stay bonded at 3 of them."}, "a typical energy of reaction": {"r²SCAN+rVV10": -0.08, "r²SCAN": 0.4, "rev-vdW-DF2": 0.04, "PBE0-D3(BJ)": -0.09, "note": "It's over 3 bonds. The potential found a path of this reaction's own at only 14 of 24 random bonds. M and X stay bonded at 3 of them."}}, "methods_agree_on": {"the sign of the lowest energy of reaction": true, "the sign of a typical energy of reaction": false, "the order of the bonds' tops": true, "the order of their energies of reaction": true}, "bonds": [{"cell": 1, "atoms_M_and_X": [36, 92], "chosen_for": "a low top", "outcome": "The path has one saddle. The barrier counts from another minimum of the molecule's, which lies 0.26 eV under the path's start. M and X stay bonded in the products.", "over_the_free_gas_and_the_bare_film_eV": {"before the top": {"r²SCAN+rVV10": -0.74, "r²SCAN": -0.27, "rev-vdW-DF2": -0.72, "PBE0-D3(BJ)": -0.76}, "top": {"r²SCAN+rVV10": 0.0, "r²SCAN": 0.46, "rev-vdW-DF2": -0.02, "PBE0-D3(BJ)": -0.04}, "products": {"r²SCAN+rVV10": -0.88, "r²SCAN": -0.43, "rev-vdW-DF2": -0.85, "PBE0-D3(BJ)": -0.96}}, "barrier_eV": {"r²SCAN+rVV10": 0.74, "r²SCAN": 0.73, "rev-vdW-DF2": 0.7, "PBE0-D3(BJ)": 0.71}, "r²SCAN+rVV10": {"zero-point_energies_to_add_eV": {"before the top": 0.08, "top": -0.04, "products": 0.07}, "top's_imaginary_wavenumber_with_the_rest_of_the_film_held_per_cm": 1211, "bare_film": {"M's_neighbours_Å": "N 1.46, N 1.46, C 1.65", "X's_neighbours_Å": "B 1.46, Si 1.69, Si 1.70", "angles_at_X_from_M_degrees": [109, 114], "distances_Å": {"M–X": 1.46}, "Bader_charges": {"M": 2.12, "X": -2.32}, "gap_at_Γ_eV": {"r²SCAN+rVV10": 2.67, "PBE0-D3(BJ)": 4.09}}, "before the top": {"distances_Å": {"M–X": 1.51, "M–Y": 1.73, "Y–H": 0.99, "X–H": 3.31}, "Bader_charges": {"M": 2.15, "X": -2.31, "Y": -1.24, "H": 0.65}, "Y's_neighbours_Å": "H 0.99, C 1.45", "gap_at_Γ_eV": {"r²SCAN+rVV10": 2.98, "PBE0-D3(BJ)": 4.54}}, "top": {"distances_Å": {"M–X": 1.62, "M–Y": 1.62, "Y–H": 1.21, "X–H": 1.3}, "Bader_charges": {"M": 2.15, "X": -2.2, "Y": -1.28, "H": 0.57}, "gap_at_Γ_eV": {"r²SCAN+rVV10": 2.95, "PBE0-D3(BJ)": 4.48}}, "products": {"distances_Å": {"M–X": 1.72, "M–Y": 1.44, "Y–H": 2.35, "X–H": 1.03}, "Bader_charges": {"M": 2.19, "X": -2.0, "Y": -1.37, "H": 0.45}, "Y's_neighbours_Å": "C 1.41, B 1.44", "gap_at_Γ_eV": {"r²SCAN+rVV10": 2.94, "PBE0-D3(BJ)": 4.46}}, "atoms_about_M_at_the_top_Å": "B(M) 0.00 0.00 0.00; N 0.07 -1.12 1.05; N(X) -0.09 1.44 0.74; O(Y) 1.44 0.48 -0.57; C -1.04 -0.23 -1.31; H(H) 1.09 1.35 0.20; B -0.43 -1.45 -2.17; C 2.63 -0.21 -0.24; Si -0.56 -2.60 0.34; Si -1.13 2.43 -0.16; B -2.54 0.23 -0.95; N 0.01 -2.44 -1.30; Si -0.69 1.49 2.34; H 2.56 -1.24 -0.58; H 2.79 -0.20 0.85; Si -1.03 1.19 -2.47; Si 0.43 -0.97 2.74; N -2.59 1.41 -0.06; N -0.37 2.56 -1.67; N 0.57 0.73 3.17; H 3.47 0.31 -0.72; N -2.29 0.80 2.60; N -1.00 3.12 2.71; N -1.42 4.02 0.45; H 3.12 1.80 -2.49", "rates": {"25 °C": {"log10_prefactor_per_s": 14.5, "log10_rate_once_there_per_s": 2.0, "log10_rate_at_1_bar_per_s": 2.0, "its_range_over_the_methods": [-3.7, 2.6], "free_energy_of_reaction_eV": -0.29}, "400 °C": {"log10_prefactor_per_s": 13.5, "log10_rate_once_there_per_s": 7.9, "log10_rate_at_1_bar_per_s": 3.7, "its_range_over_the_methods": [0.3, 4.1], "free_energy_of_reaction_eV": 0.39}, "900 °C": {"log10_prefactor_per_s": 13.2, "log10_rate_once_there_per_s": 10.0, "log10_rate_at_1_bar_per_s": 3.9, "its_range_over_the_methods": [1.9, 4.1], "free_energy_of_reaction_eV": 1.23}}}}, {"cell": 1, "atoms_M_and_X": [51, 74], "chosen_for": "being typical", "outcome": "The path has one saddle. The barrier counts from another minimum of the molecule's, which lies 0.50 eV under the path's start. That minimum was found close by in another search, which may not be among these runs. The molecule rests on another atom than M, and the barrier includes its move from there, where it may split more easily. The products' lowest form is 0.27 eV under the path's own end. M and X stay bonded in the products.", "over_the_free_gas_and_the_bare_film_eV": {"before the top": {"r²SCAN+rVV10": -1.12, "r²SCAN": -0.66, "rev-vdW-DF2": -0.91, "PBE0-D3(BJ)": -0.99}, "top": {"r²SCAN+rVV10": 1.16, "r²SCAN": 1.6, "rev-vdW-DF2": 1.31, "PBE0-D3(BJ)": 1.15}, "products": {"r²SCAN+rVV10": 0.07, "r²SCAN": 0.51, "rev-vdW-DF2": 0.28, "PBE0-D3(BJ)": 0.15}}, "barrier_eV": {"r²SCAN+rVV10": 2.28, "r²SCAN": 2.26, "rev-vdW-DF2": 2.23, "PBE0-D3(BJ)": 2.14}, "r²SCAN+rVV10": {"zero-point_energies_to_add_eV": {"before the top": 0.05, "top": -0.04, "products": 0.08}, "top's_imaginary_wavenumber_with_the_rest_of_the_film_held_per_cm": 986, "film_relaxed_lower_by_eV": 0.04, "bare_film": {"M's_neighbours_Å": "N 1.43, N 1.44, C 1.55", "X's_neighbours_Å": "B 1.44, B 1.47, Si 1.73", "angles_at_X_from_M_degrees": [117, 121], "distances_Å": {"M–X": 1.44}, "Bader_charges": {"M": 2.18, "X": -2.28}, "gap_at_Γ_eV": {"r²SCAN+rVV10": 2.49, "PBE0-D3(BJ)": 3.94}}, "before the top": {"distances_Å": {"M–X": 1.44, "M–Y": 4.85, "Y–H": 1.07, "X–H": 4.41}, "Bader_charges": {"M": 2.18, "X": -2.29, "Y": -1.33, "H": 0.61}, "Y's_neighbours_Å": "H 1.07, C 1.45, B 1.50", "other_bonds_changed": {"made": {"B–O(Y)": 1}}, "gap_at_Γ_eV": {"r²SCAN+rVV10": 2.62, "PBE0-D3(BJ)": 4.04}}, "top": {"distances_Å": {"M–X": 1.61, "M–Y": 1.58, "Y–H": 1.32, "X–H": 1.21}, "Bader_charges": {"M": 2.22, "X": -2.15, "Y": -1.3, "H": 0.54}, "gap_at_Γ_eV": {"r²SCAN+rVV10": 2.95, "PBE0-D3(BJ)": 4.47}}, "products": {"distances_Å": {"M–X": 1.71, "M–Y": 1.44, "Y–H": 3.33, "X–H": 1.04}, "Bader_charges": {"M": 2.24, "X": -2.0, "Y": -1.37, "H": 0.45}, "Y's_neighbours_Å": "C 1.41, B 1.44", "gap_at_Γ_eV": {"r²SCAN+rVV10": 2.67, "PBE0-D3(BJ)": 4.1}}, "atoms_about_M_at_the_top_Å": "B(M) 0.00 0.00 0.00; N 0.20 -1.25 0.76; O(Y) 1.42 0.70 0.05; C -1.41 0.69 0.33; N(X) 0.18 -0.21 -1.58; H(H) 1.22 0.26 -1.18; Si -0.51 -2.54 -0.05; B -1.59 0.99 1.87; Si -0.54 -1.36 2.26; B 0.52 -1.51 -2.21; Si -1.44 2.31 -0.46; C 2.00 1.97 0.29; Si -0.25 1.19 -2.56; Si -2.85 -0.47 -0.13; N -2.13 -2.05 -0.34; N -0.86 0.24 2.86; N -0.18 2.61 -1.56; N 0.29 -2.76 -1.51; H 1.82 2.27 1.33; H 1.64 2.73 -0.40; H 3.23 -0.29 1.09; H 3.06 1.85 0.11; N 1.10 -1.46 -3.51; N 0.81 1.12 -3.85; B 1.43 -0.17 -4.23", "rates": {"25 °C": {"log10_prefactor_per_s": 14.1, "log10_rate_once_there_per_s": -24.5, "log10_rate_at_1_bar_per_s": -24.5, "its_range_over_the_methods": [-24.5, -22.1], "free_energy_of_reaction_eV": 0.71}, "400 °C": {"log10_prefactor_per_s": 13.5, "log10_rate_once_there_per_s": -3.6, "log10_rate_at_1_bar_per_s": -5.0, "its_range_over_the_methods": [-8.3, -4.9], "free_energy_of_reaction_eV": 1.44}, "900 °C": {"log10_prefactor_per_s": 13.4, "log10_rate_once_there_per_s": 3.6, "log10_rate_at_1_bar_per_s": -1.1, "its_range_over_the_methods": [-3.0, -1.1], "free_energy_of_reaction_eV": 2.37}}}}, {"cell": 1, "atoms_M_and_X": [52, 91], "chosen_for": "low products", "outcome": "By the potential, the molecule splits at another bond first, so only these products are given, as DFT relaxed them from the potential's. M and X stay bonded in the products.", "over_the_free_gas_and_the_bare_film_eV": {"products": {"r²SCAN+rVV10": -2.59, "r²SCAN": -2.12, "rev-vdW-DF2": -2.42, "PBE0-D3(BJ)": -2.61}}, "r²SCAN+rVV10": {"zero-point_energies_to_add_eV": {"products": 0.11}, "bare_film": {"M's_neighbours_Å": "N 1.45, N 1.47, N 1.49", "X's_neighbours_Å": "B 1.47, B 1.49, B 1.51", "angles_at_X_from_M_degrees": [96, 118], "distances_Å": {"M–X": 1.47}, "Bader_charges": {"M": 2.28, "X": -2.25}, "gap_at_Γ_eV": {"r²SCAN+rVV10": 2.67, "PBE0-D3(BJ)": 4.09}}, "products": {"distances_Å": {"M–X": 1.67, "M–Y": 1.45, "Y–H": 2.89, "X–H": 1.03}, "Bader_charges": {"M": 2.32, "X": -1.91, "Y": -1.37, "H": 0.43}, "Y's_neighbours_Å": "C 1.42, B 1.45", "gap_at_Γ_eV": {"r²SCAN+rVV10": 2.66, "PBE0-D3(BJ)": 4.08}}, "atoms_about_M_in_the_products_Å": "B(M) 0.00 0.00 0.00; O(Y) -1.03 -0.03 -1.02; N 1.34 -0.53 -0.40; N -0.69 -0.75 1.17; N(X) 0.38 1.54 0.52; H 1.49 -0.69 -1.38; H(H) -0.43 1.94 1.01; B 2.26 -0.87 0.59; B 1.57 1.22 1.57; C -0.86 0.16 -2.42; B 0.82 2.43 -0.68; Si -1.79 -1.92 0.53; H -1.92 1.52 -1.10; Si 0.20 -0.68 2.66; C 1.84 -0.26 2.04; H -0.03 0.84 -2.64; H -0.68 -0.80 -2.92; N 2.26 2.37 -0.78; H -1.79 0.57 -2.83; N -2.39 2.43 -1.08; B -3.59 -0.20 0.00; N 2.34 2.32 2.05; C 0.14 3.65 -1.37; N -3.69 -0.54 -1.38; Si 2.63 3.28 0.66", "rates": {"25 °C": {"free_energy_of_reaction_eV": -1.91}, "400 °C": {"free_energy_of_reaction_eV": -1.16}, "900 °C": {"free_energy_of_reaction_eV": -0.2}}}}, {"cell": 1, "atoms_M_and_X": [52, 113], "chosen_for": "a low top", "outcome": "The path has one saddle. With the final settings and zero-point energies next to no barrier is left, so it has no rate. M and X stay bonded in the products.", "over_the_free_gas_and_the_bare_film_eV": {"before the top": {"r²SCAN+rVV10": -0.79, "r²SCAN": -0.3, "rev-vdW-DF2": -0.74, "PBE0-D3(BJ)": -0.78}, "top": {"r²SCAN+rVV10": -0.73, "r²SCAN": -0.24, "rev-vdW-DF2": -0.75, "PBE0-D3(BJ)": -0.77}, "products": {"r²SCAN+rVV10": -2.29, "r²SCAN": -1.82, "rev-vdW-DF2": -2.12, "PBE0-D3(BJ)": -2.35}}, "barrier_eV": {"r²SCAN+rVV10": 0.06, "r²SCAN": 0.06, "rev-vdW-DF2": -0.01, "PBE0-D3(BJ)": 0.01}, "r²SCAN+rVV10": {"zero-point_energies_to_add_eV": {"before the top": 0.09, "top": 0.0, "products": 0.13}, "top's_imaginary_wavenumber_with_the_rest_of_the_film_held_per_cm": 410, "bare_film": {"M's_neighbours_Å": "N 1.45, N 1.47, N 1.49", "X's_neighbours_Å": "H 1.02, B 1.44, B 1.45", "angles_at_X_from_M_degrees": [104, 118], "distances_Å": {"M–X": 1.45}, "Bader_charges": {"M": 2.28, "X": -2.0}, "gap_at_Γ_eV": {"r²SCAN+rVV10": 2.67, "PBE0-D3(BJ)": 4.09}}, "before the top": {"distances_Å": {"M–X": 1.49, "M–Y": 1.69, "Y–H": 1.03, "X–H": 2.17}, "Bader_charges": {"M": 2.3, "X": -1.95, "Y": -1.28, "H": 0.64}, "Y's_neighbours_Å": "H 1.03, C 1.46, B 1.69", "gap_at_Γ_eV": {"r²SCAN+rVV10": 2.82, "PBE0-D3(BJ)": 4.25}}, "top": {"distances_Å": {"M–X": 1.5, "M–Y": 1.61, "Y–H": 1.15, "X–H": 2.17}, "Bader_charges": {"M": 2.3, "X": -1.95, "Y": -1.29, "H": 0.59}, "gap_at_Γ_eV": {"r²SCAN+rVV10": 2.92, "PBE0-D3(BJ)": 4.46}}, "products": {"distances_Å": {"M–X": 1.6, "M–Y": 1.47, "Y–H": 2.57, "X–H": 1.04}, "Bader_charges": {"M": 2.32, "X": -1.72, "Y": -1.37, "H": 0.48}, "Y's_neighbours_Å": "C 1.42, B 1.47", "gap_at_Γ_eV": {"r²SCAN+rVV10": 2.69, "PBE0-D3(BJ)": 4.11}}, "atoms_about_M_at_the_top_Å": "B(M) 0.00 0.00 0.00; N(X) 1.32 -0.60 -0.36; N 0.26 1.45 0.46; N -0.81 -0.82 1.07; O(Y) -0.82 -0.37 -1.33; H(H) -0.33 -1.40 -1.51; H 1.58 -0.61 -1.33; B 1.31 1.23 1.51; B 2.20 -0.88 0.68; B 0.64 2.38 -0.64; C 1.67 -0.25 2.06; H -1.99 1.56 -0.96; Si 0.03 -0.69 2.64; C -0.99 0.27 -2.62; Si -1.98 -1.98 0.59; H -0.21 1.03 -2.78; N 0.13 -2.70 -1.88; H -1.99 0.70 -2.69; H -0.92 -0.51 -3.39; N 3.41 -1.70 0.41; N 1.74 -0.75 -3.35; N -2.31 -2.88 -1.19; N -3.79 -0.54 -1.37; B -1.21 -3.23 -2.20; Si 1.48 -2.39 -3.03", "rates": {"25 °C": {"free_energy_of_reaction_eV": -1.6}, "400 °C": {"free_energy_of_reaction_eV": -0.84}, "900 °C": {"free_energy_of_reaction_eV": 0.14}}}}, {"cell": 3, "atoms_M_and_X": [36, 71], "chosen_for": "being typical", "outcome": "The path has 2 saddles. On the way H rests on another atom than X. The barrier counts from another minimum of the molecule's, which lies 0.09 eV under the path's start. M and X stay bonded in the products.", "over_the_free_gas_and_the_bare_film_eV": {"before the top": {"r²SCAN+rVV10": -0.95, "r²SCAN": -0.54, "rev-vdW-DF2": -0.94, "PBE0-D3(BJ)": -0.9}, "top": {"r²SCAN+rVV10": 0.84, "r²SCAN": 1.35, "rev-vdW-DF2": 0.74, "PBE0-D3(BJ)": 0.79}, "products": {"r²SCAN+rVV10": -0.33, "r²SCAN": 0.17, "rev-vdW-DF2": -0.36, "PBE0-D3(BJ)": -0.39}}, "barrier_eV": {"r²SCAN+rVV10": 1.8, "r²SCAN": 1.89, "rev-vdW-DF2": 1.68, "PBE0-D3(BJ)": 1.7}, "r²SCAN+rVV10": {"zero-point_energies_to_add_eV": {"before the top": 0.04, "top": -0.01, "products": 0.14}, "top's_imaginary_wavenumber_with_the_rest_of_the_film_held_per_cm": 1614, "each_step's_start,_saddle_and_end_over_the_path's_start,_at_the_search's_settings,_eV": [[0.0, 1.2, 0.47], [0.47, 1.61, 0.45]], "bare_film": {"M's_neighbours_Å": "N 1.43, N 1.49, C 1.57", "X's_neighbours_Å": "B 1.43, B 1.47, Si 1.78", "angles_at_X_from_M_degrees": [107, 120], "distances_Å": {"M–X": 1.43}, "Bader_charges": {"M": 2.12, "X": -2.24}, "gap_at_Γ_eV": {"r²SCAN+rVV10": 2.25, "PBE0-D3(BJ)": 3.82}}, "before the top": {"distances_Å": {"M–X": 1.43, "M–Y": 5.35, "Y–H": 0.98, "X–H": 7.02}, "Bader_charges": {"M": 2.12, "X": -2.24, "Y": -1.18, "H": 0.61}, "Y's_neighbours_Å": "H 0.98, C 1.43", "gap_at_Γ_eV": {"r²SCAN+rVV10": 2.27, "PBE0-D3(BJ)": 3.84}}, "top": {"distances_Å": {"M–X": 1.63, "M–Y": 1.6, "Y–H": 2.18, "X–H": 1.31}, "Bader_charges": {"M": 2.19, "X": -2.12, "Y": -1.39, "H": 0.49}, "other_bonds_changed": {"made": {"B–O(Y)": 1}}, "gap_at_Γ_eV": {"r²SCAN+rVV10": 2.13, "PBE0-D3(BJ)": 3.71}}, "products": {"distances_Å": {"M–X": 1.68, "M–Y": 1.56, "Y–H": 2.28, "X–H": 1.02}, "Bader_charges": {"M": 2.18, "X": -1.95, "Y": -1.4, "H": 0.43}, "Y's_neighbours_Å": "C 1.46, B 1.56, B 1.62", "other_bonds_changed": {"made": {"B–O(Y)": 1}}, "gap_at_Γ_eV": {"r²SCAN+rVV10": 2.24, "PBE0-D3(BJ)": 3.83}}, "atoms_about_M_at_the_top_Å": "B(M) 0.00 0.00 0.00; N -0.01 1.27 -0.86; O(Y) -0.58 -1.26 -0.80; C 1.50 -0.28 0.51; N(X) -1.03 0.21 1.24; H(H) -1.22 -1.09 1.28; B 0.16 0.62 -2.11; B -0.11 2.32 0.11; B 1.74 1.06 1.38; B -0.36 -0.34 2.44; B -1.74 -0.77 -1.80; N -2.46 0.31 -1.11; Si 1.33 -1.91 1.44; C 0.19 -2.29 -1.50; N -0.38 -1.80 2.07; Si 2.63 0.14 -0.98; H 1.24 -2.19 -1.29; N 1.56 0.32 -2.34; C 0.89 2.35 1.36; Si -1.95 1.78 1.40; N -0.90 -0.06 -2.89; N -1.39 2.98 0.32; B 0.10 1.86 2.75; H 0.03 -2.19 -2.58; H -0.20 -3.26 -1.18; C 0.47 0.46 3.51; H -0.51 -0.71 -3.57; N -2.54 -2.08 -2.07; N -1.28 2.28 2.93; N -3.57 1.27 1.33; Si -1.06 -3.17 2.92", "rates": {"25 °C": {"log10_prefactor_per_s": 11.8, "log10_rate_once_there_per_s": -18.6, "log10_rate_at_1_bar_per_s": -18.6, "its_range_over_the_methods": [-20.3, -16.6], "free_energy_of_reaction_eV": 0.4}, "400 °C": {"log10_prefactor_per_s": 10.9, "log10_rate_once_there_per_s": -2.5, "log10_rate_at_1_bar_per_s": -3.6, "its_range_over_the_methods": [-7.3, -2.8], "free_energy_of_reaction_eV": 1.19}, "900 °C": {"log10_prefactor_per_s": 10.7, "log10_rate_once_there_per_s": 3.0, "log10_rate_at_1_bar_per_s": -0.7, "its_range_over_the_methods": [-2.8, -0.2], "free_energy_of_reaction_eV": 2.2}}}}, {"cell": 3, "atoms_M_and_X": [38, 63], "chosen_for": "being typical", "outcome": "The path has one saddle. The barrier counts from another minimum of the molecule's, which lies 0.96 eV under the path's start. M and X stay bonded in the products.", "over_the_free_gas_and_the_bare_film_eV": {"before the top": {"r²SCAN+rVV10": -0.68, "r²SCAN": -0.26, "rev-vdW-DF2": -0.58, "PBE0-D3(BJ)": -0.64}, "top": {"r²SCAN+rVV10": 2.04, "r²SCAN": 2.52, "rev-vdW-DF2": 2.16, "PBE0-D3(BJ)": 2.01}, "products": {"r²SCAN+rVV10": 0.04, "r²SCAN": 0.51, "rev-vdW-DF2": 0.19, "PBE0-D3(BJ)": -0.01}}, "barrier_eV": {"r²SCAN+rVV10": 2.72, "r²SCAN": 2.77, "rev-vdW-DF2": 2.74, "PBE0-D3(BJ)": 2.65}, "r²SCAN+rVV10": {"zero-point_energies_to_add_eV": {"before the top": 0.05, "top": -0.05, "products": 0.1}, "top's_imaginary_wavenumber_with_the_rest_of_the_film_held_per_cm": 1470, "bare_film": {"M's_neighbours_Å": "N 1.42, N 1.51, C 1.60", "X's_neighbours_Å": "B 1.51, Si 1.75, Si 1.82", "angles_at_X_from_M_degrees": [124, 140], "distances_Å": {"M–X": 1.51}, "Bader_charges": {"M": 2.16, "X": -2.26}, "gap_at_Γ_eV": {"r²SCAN+rVV10": 2.25, "PBE0-D3(BJ)": 3.82}}, "before the top": {"distances_Å": {"M–X": 1.51, "M–Y": 5.95, "Y–H": 0.97, "X–H": 6.73}, "Bader_charges": {"M": 2.16, "X": -2.26, "Y": -1.2, "H": 0.61}, "Y's_neighbours_Å": "H 0.97, C 1.42", "gap_at_Γ_eV": {"r²SCAN+rVV10": 2.25, "PBE0-D3(BJ)": 3.83}}, "top": {"distances_Å": {"M–X": 1.77, "M–Y": 1.57, "Y–H": 1.22, "X–H": 1.34}, "Bader_charges": {"M": 2.2, "X": -2.13, "Y": -1.31, "H": 0.6}, "gap_at_Γ_eV": {"r²SCAN+rVV10": 2.26, "PBE0-D3(BJ)": 3.84}}, "products": {"distances_Å": {"M–X": 1.73, "M–Y": 1.48, "Y–H": 2.7, "X–H": 1.03}, "Bader_charges": {"M": 2.23, "X": -1.87, "Y": -1.34, "H": 0.4}, "Y's_neighbours_Å": "C 1.40, B 1.48", "gap_at_Γ_eV": {"r²SCAN+rVV10": 2.28, "PBE0-D3(BJ)": 3.86}}, "atoms_about_M_at_the_top_Å": "B(M) 0.00 0.00 0.00; N 1.10 0.05 0.92; O(Y) -1.11 0.98 0.53; C -0.81 -1.31 -0.37; H(H) -0.49 1.53 -0.37; N(X) 0.45 1.16 -1.26; H -1.06 -0.33 2.12; C -1.27 0.73 1.93; B 1.75 1.36 0.98; B 0.03 -2.57 -0.39; B -1.66 -1.89 0.99; B -1.82 -1.23 -1.63; H -0.55 1.27 2.54; N 1.10 -2.65 0.59; Si 2.10 -0.91 1.86; Si 1.57 0.79 -2.58; H -2.73 1.81 0.25; N 2.94 1.49 0.22; H -2.31 0.93 2.20; Si 0.95 2.90 -1.52; H -1.37 3.29 -1.59; N -0.51 3.72 -1.26; N 1.58 2.48 -3.03; N -3.45 2.53 0.25", "rates": {"25 °C": {"log10_prefactor_per_s": 13.0, "log10_rate_once_there_per_s": -33.1, "log10_rate_at_1_bar_per_s": -33.1, "its_range_over_the_methods": [-38.7, -31.9], "free_energy_of_reaction_eV": 0.73}, "400 °C": {"log10_prefactor_per_s": 11.7, "log10_rate_once_there_per_s": -8.7, "log10_rate_at_1_bar_per_s": -12.1, "its_range_over_the_methods": [-15.6, -11.8], "free_energy_of_reaction_eV": 1.52}, "900 °C": {"log10_prefactor_per_s": 11.3, "log10_rate_once_there_per_s": -0.4, "log10_rate_at_1_bar_per_s": -5.5, "its_range_over_the_methods": [-7.5, -5.3], "free_energy_of_reaction_eV": 2.53}}}}], "run_times": ["r²SCAN+rVV10 relaxation of the film alone, in VASP, 3 runs (124 atoms): 231 to 258 s each on 16 vCPUs (AMD EPYC, Intel Xeon).", "a search for the reaction's paths with the learned potential PET-MAD and D3(BJ), 3 runs (130 atoms): 4,857 to 8,376 s each on 8 vCPUs (AMD EPYC, Intel Xeon).", "r²SCAN+rVV10 search for the saddle and its two sides, in VASP, with the learned potential PET-MAD choosing the steps, 5 runs (130 atoms): 1,286 to 4,601 s each on 16 vCPUs (AMD EPYC, Intel Xeon).", "r²SCAN+rVV10 relaxation of the products, in VASP, with the learned potential PET-MAD choosing the steps, 6 runs (130 atoms): 165 to 402 s each on 16 vCPUs (AMD EPYC, Intel Xeon).", "r²SCAN+rVV10 relaxation of the film once the gas is taken out, in VASP, with the learned potential PET-MAD choosing the steps, 6 runs (124 atoms): 179 to 449 s each on 16 vCPUs (AMD EPYC).", "a search for the molecule's other poses with the learned potential PET-MAD and D3(BJ), 5 runs (130 atoms): 106 to 175 s each on 4 vCPUs (AMD EPYC).", "single points in r²SCAN+rVV10, then rev-vdW-DF2, then r²SCAN, then PBE0-D3(BJ), in VASP, 20 runs (6 to 130 atoms): 226 to 3,462 s each on 16 vCPUs (AMD EPYC, Intel Xeon).", "r²SCAN+rVV10 vibrations of the reacting atoms, by finite differences, in VASP, 22 runs (124 to 130 atoms): 488 to 3,138 s each on 16 vCPUs (AMD EPYC, Intel Xeon).", "r²SCAN+rVV10 single points with no spin, opposed spins and as a triplet, in VASP, 11 runs (130 atoms): 434 to 751 s each on 16 vCPUs (AMD EPYC, Intel Xeon).", "r²SCAN+rVV10 relaxation and vibrations of the free gas, in VASP (6 atoms): 964 s on 16 vCPUs (AMD EPYC)."]}